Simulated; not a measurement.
{"formula": "Sc7GaS5", "space_group": "Cmcm", "property": "orbital make-up of the electronic states", "method": {"name": "r²SCAN, with Löwdin's projections of the states", "program": "our DFT code", "known_error": "In our tests on 61 crystals, our DFT code and VASP agreed within 0.05 eV on a centre and 1 point on a share nine times in ten, but another choice of orbitals often changes a share by 10 to 60% of itself, and typically moves a centre by 0.1 eV, or by 0.3 for an early metal's d and 0.7 for a metal's p."}, "notes": ["Our DFT code projects the states on free atoms' orbitals, made orthogonal by Löwdin's method, and our own script averages over energy, so counts and shares are approximate.", "A shell's centre is the mean energy of the middle 80% of its filled states, over all its element's atoms, and its marks are the means around their 10% and 90% points. Its count includes its share of the bonds, so a formally empty shell has one too.", "Energies are from the Fermi level, and states are counted down to −17 eV. A shell may have gaps between its marks, so its centre is a mean and needn't be a level. Weight in a distant band can pull a mark far out, and the centre too.", "Densities of states are of both spins, and are converged to about 5%, except beside narrow peaks and in dips. Those at the Fermi level are averaged over about 0.1 eV, so beside a steep edge they take in its tail.", "The rest of the states lies in shells that aren't named, such as most elements' outer s, or in no orbital, as between the atoms. Most metals' empty p shells aren't projected on, so their neighbours' counts and shares take in part of that weight.", "The d shell of Sc is wide enough to take in part of the neighbours' states, so its weight in the filled states and at the Fermi level can be too high."], "values": {"filled_shells": {"Sc 3d": {"electrons_per_atom": 1.9, "centre_eV": -2.87, "lower_mark_eV": null, "upper_mark_eV": -0.2}, "Ga 4s": {"electrons_per_atom": 1.3, "centre_eV": -6.35, "lower_mark_eV": -7.5, "upper_mark_eV": -5.0}, "Ga 4p": {"electrons_per_atom": 2.8, "centre_eV": -1.78, "lower_mark_eV": -3.8, "upper_mark_eV": -1.0}, "S 3p": {"electrons_per_atom": 4.7, "centre_eV": -5.55, "lower_mark_eV": -6.9, "upper_mark_eV": -4.5}}, "states_at_the_fermi_level_per_eV_per_atom": 0.6, "mean_states_per_eV_per_atom_in_ranges_from_the_fermi_level": {"−1.5 to 0 eV": 0.39, "−0.3 to 0 eV": 0.6, "0 to 0.3 eV": 0.69, "0 to 1.5 eV": 0.79}, "shares_at_the_fermi_level_percent": {"Sc 3d": 85, "S 3p": 4, "Ga 4p": 3, "the rest": 8}, "states_at_the_fermi_level_per_eV_per_atom_of_its_element": {"Sc 3d": 0.94, "Ga 4s": 0.015, "Ga 4p": 0.2, "S 3p": 0.057}}, "structure": {"cell": {"a": 3.651, "b": 12.184, "c": 21.807}, "sites": [["Sc", "4c", 0, 0.4789, 0.25], ["Sc", "8f", 0, 0.0921, 0.6127], ["Sc", "8f", 0, 0.1826, 0.177], ["Sc", "8f", 0, 0.3607, 0.5359], ["Ga", "4c", 0, 0.8077, 0.25], ["S", "4a", 0, 0, 0], ["S", "8f", 0, 0.275, 0.0723], ["S", "8f", 0, 0.4516, 0.6412]], "relaxed_in": "r²SCAN", "starting_structure": "a calculated one from the Alexandria database"}, "ground_state": {"method": "r²SCAN", "program": "our DFT code", "energy_above_hull_meV_per_atom": 5, "magnetic_order": "none"}, "notes_on_the_results": {"notes": ["Part of Sc 3d lies far down, among the s bands, which pull its lower mark down to −8.6 eV, so that isn't given as a value.", "Within 1.5 eV of the Fermi level the density of states, per eV and atom and averaged over about 0.1 eV, is highest (1.22) at the upper end of that range. Within 1.5 eV of the Fermi level it is lowest (0.21) at −1.15 eV."]}, "run_times": {"this_property": ["Our DFT code, r²SCAN single point with density of states (26 atoms, 300 k-points, 1,083-point k-mesh for the density of states): 2.8 min on 16 vCPUs (AMD EPYC)."]}}